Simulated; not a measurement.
{"formula": "CsLaZnSe3", "space_group": "Cmcm", "property": "band gap", "method": {"name": "HSE06, without phonons or spin–orbit coupling, but for the values that name the coupling", "program": "dft", "known_error": "In our tests on 150 semiconductors to which it gave 1 to 4 eV, HSE06 missed the measured gap by 0.3 eV on average, and was up to about 1 eV too narrow in ionic ones."}, "notes": ["In our tests on 16 gaps under 4 eV, HSE06 with the coupling was 0.2 eV narrower than measured on average, and it can be 1 eV narrower in an ionic crystal."], "structure": {"cell": {"a": 4.309, "b": 15.659, "c": 11.445}, "sites": [["Cs", "4c", 0, 0.2603, 0.25], ["La", "4a", 0, 0, 0], ["Zn", "4c", 0, 0.5414, 0.25], ["Se", "4c", 0, 0.9464, 0.25], ["Se", "8f", 0, 0.377, 0.5695]], "relaxed_in": "r²SCAN+rVV10", "starting_structure": "a calculated one from the Open Quantum Materials Database"}, "values": {"band_gap_eV": 3.07, "gap_type": "direct", "valence_top_at": "Γ", "conduction_bottom_at": "Γ", "least_direct_gap_eV": 3.07, "band_gap_with_spin_orbit_eV": 2.98}, "ground_state": {"method": "r²SCAN+rVV10", "program": "dft", "energy_above_hull_meV_per_atom": 0, "band_gap_eV": 2.57, "magnetic_order": "none"}, "notes_on_the_results": {"notes": ["The gap with spin–orbit coupling is HSE06's, less the 0.09 eV that the coupling takes from the gap in r²SCAN on this structure."]}, "run_times": {"this_property": ["HSE06 single point with band energies (12 atoms, 24 k-points, bands at 4 k-points): 29 s on 16 vCPUs (Intel Xeon).", "r²SCAN single point, 2 runs (12 atoms): 20 s (24 k-points) and 41 s (120 k-points) on 4 vCPUs (Intel Xeon).", "r²SCAN single point with band energies (12 atoms, 24 k-points, bands at 49 k-points): 10 s on 16 vCPUs (Intel Xeon).", "r²SCAN single point with band energies (12 atoms, 24 k-points, bands at 4 k-points): 14 s on 4 vCPUs (Intel Xeon).", "r²SCAN+SOC single point with band energies (12 atoms, 24 k-points, with a search for the band edges over many further k-points): 39 s on 16 vCPUs (Intel Xeon).", "Together these used 26 vCPU-minutes.", "Of these, the runs added for a study of the band edges with spin–orbit coupling (methods run: r²SCAN, r²SCAN+SOC) used 18 vCPU-minutes.", "A calculation may also rest on runs that weren't added for it."]}}